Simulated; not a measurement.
{"material": "amorphous Si₈₅Al₁₅ oxynitride with 50% N", "nominal_atomic_percent": {"Al": 5.91, "N": 30.31, "O": 30.31, "Si": 33.46}, "how_its_cells_were_made": "The learned potential PET-MAD-S 1.6 cooled 6 melts of about 100 atoms (starting temperature 3700 to 4300 K) at 81 to 95 K/ps, with its pressure corrected to DFT's, to 45% of their starting temperature, and then to 300 K in a few ps. VASP, in r²SCAN+rVV10 without spin, then relaxed each glass's atoms and volume at 0 K. Springs kept the hot anions from pairing. So fast a quench leaves more disorder than a real glass has, and the composition may really crystallise or unmix.", "cell": "Number 1 of 6. One cell's values scatter about the glass's.", "atoms_in_the_cell": {"Al": 6, "N": 30, "O": 30, "Si": 33}, "structure": {"method": "A learned potential's quench, last relaxed in r²SCAN+rVV10 by our DFT code.", "cubic_cell_side_angstrom": 10.659, "positions_angstrom": {"Al": [[5.41, 5.84, 6.49], [0.33, 2.35, 0.47], [4.42, 0.75, 4.49], [3.91, 9.14, 2.94], [1.15, 8.27, 5.83], [0.88, 8.1, 10.47]], "N": [[0.07, 7.68, 4.46], [1.46, 7.04, 7.13], [9.29, 5.9, 1.45], [8.23, 10.62, 9.56], [6.58, 6.94, 1.37], [5.3, 3.73, 9.47], [2.82, 1.19, 5.31], [4.67, 7.36, 5.75], [8.67, 8.24, 8.05], [2.41, 0.68, 8.32], [0.57, 8.54, 1.74], [0.88, 10.05, 6.23], [4.92, 6.72, 9.88], [5.42, 4.33, 5.42], [3.83, 9.91, 6.93], [9.05, 8.28, 0.16], [8.01, 3.36, 5.13], [0.29, 9.64, 9.53], [5.49, 0.74, 8.96], [2.87, 5.44, 5.3], [7.83, 6.2, 9.67], [4.09, 0.31, 2.58], [2.6, 8.1, 3.89], [10.5, 1.77, 9.38], [7.19, 5.78, 3.43], [4.35, 5.86, 3.33], [0.06, 6.54, 9.68], [9.72, 4.5, 3.69], [1.71, 1.05, 0.36], [4.32, 2.11, 1.02]], "O": [[6.35, 9.3, 6.82], [3.46, 3.19, 3.78], [8.66, 8.16, 2.82], [9.42, 1.9, 3.27], [3.38, 4.64, 10.61], [6.35, 2.62, 7.19], [9.58, 10.1, 4.37], [6.93, 6.2, 7.17], [4.89, 9.63, 4.5], [3.92, 5.44, 7.75], [4.17, 8.33, 1.44], [3.95, 9.44, 9.72], [5.82, 1.66, 4.83], [1.83, 1.64, 2.76], [10.03, 1.73, 5.76], [0.44, 3.82, 1.33], [8.15, 8.17, 5.4], [8.76, 10.45, 6.73], [2.44, 7.45, 10.32], [5.58, 4.38, 1.53], [6.5, 8.68, 9.75], [9.09, 2.01, 0.75], [7.63, 2.48, 9.39], [6.9, 1.58, 2.29], [6.1, 10.52, 0.74], [0.86, 3.16, 4.6], [1.14, 6.02, 2.6], [1.38, 4.72, 7.82], [9.54, 5.73, 7.46], [8.94, 10.44, 1.83]], "Si": [[5.47, 1.0, 1.68], [10.06, 0.15, 5.8], [9.27, 9.25, 9.37], [0.37, 6.04, 8.1], [2.36, 0.2, 6.63], [6.4, 2.94, 5.62], [8.51, 1.31, 2.12], [9.85, 2.86, 4.55], [1.09, 0.54, 9.46], [1.09, 7.58, 3.08], [8.16, 4.67, 4.17], [2.87, 1.25, 1.57], [9.31, 8.51, 4.36], [3.59, 6.85, 4.53], [9.28, 6.56, 10.53], [3.88, 8.01, 10.53], [4.06, 4.51, 4.44], [8.23, 6.53, 8.03], [6.55, 10.3, 9.86], [4.62, 3.64, 0.42], [9.62, 9.02, 1.57], [2.41, 5.63, 6.92], [4.33, 5.2, 9.36], [6.52, 7.14, 10.3], [5.74, 5.76, 2.37], [3.97, 10.57, 8.56], [8.01, 6.69, 2.24], [8.88, 1.53, 9.74], [2.13, 2.29, 4.22], [10.56, 5.0, 2.26], [6.13, 2.4, 8.74], [7.94, 9.06, 6.77], [4.96, 8.99, 6.05]]}}, "density": {"method": "The volume that VASP's r²SCAN+rVV10 gave after the learned potential's quench.", "known_error": "It was 4% from the measured density (root mean square) in 45 oxide glasses and dense films.", "g_per_cm3": 2.73}, "thermal_conductivity": {"method": "Calculated by the harmonic theory of Allen and Feldman, in r²SCAN+rVV10 without spin, by our plane-wave PAW DFT code. That relaxed the cell's atoms again at its volume, to 0.003 eV/Å, and found its force constants by perturbation theory, at 500 eV and Γ. They were interpolated to 4×4×4 wavevectors, with the long-ranged forces of the Born charges. A mode's diffusivity sums its couplings to the others by the heat flux, and we gave that sum's delta function a Gaussian's standard deviation of 1.7 meV, which is four spacings of the lower half of the modes. The modes have Bose–Einstein statistics, and the structure is frozen at every temperature. Anharmonicity, the long free paths of sound waves, any electrons' heat and a film's interfaces are left out.", "known_error": "It usually reads low, and it failed its check on films. For about 55 bulk oxide glasses at room temperature, it gave a median 0.8 of the measured value, and 0.65 to 1.1 for eight in ten. About a quarter of those were measured as diffusivities, which we multiplied by our own heat capacities. For 19 oxide and nitride films the median was 0.8 too, but that range was 0.5 to 1.6, and it predicted the changes between one laboratory's films no better than assuming none. In–Zn and In–Ga–Zn oxides read 0.45 to 0.75, and no oxide of Hf or Zr could be checked. Other temperatures are nearly unchecked, and the cold values can be much lower still, as Si₃N₄'s was at 100 K.", "cautions": ["Some of these results are doubtful; see the notes after them."], "at_300_k_w_per_m_k": 1.11, "along_x_y_and_z_at_300_k_w_per_m_k": [1.25, 1.0, 1.07], "by_temperature_w_per_m_k": {"100 K": 0.443, "150 K": 0.685, "200 K": 0.867, "250 K": 1.0, "300 K": 1.11, "400 K": 1.25, "500 K": 1.34, "600 K": 1.4}, "notes_on_the_results": {"cautions": ["In this cell, halving or doubling the Gaussian changes the value at 100 K by 11%."]}}, "dielectric_response": {"method": "Perturbation theory in r²SCAN+rVV10 by our DFT code, on a shifted 2×2×2 mesh, with the ions' part from the harmonic modes at Γ. One soft mode can dominate that part in a cell.", "known_error": "These weren't themselves checked against measurements. In 356 oxide cells both constants were a median 2% above those of a method in VASP, whose static constant erred by about 25% against measured oxides. That one was 1.6 to 1.8 times too high for five of nine films with much La or Zr, and only 0.4 to 0.6 of the four highest measured constants, those of Nb₂O₅, SrTa₂O₆, LaLuO₃ and a bismuth borate.", "electronic_dielectric_constant": 3.09, "static_dielectric_constant": 6.25, "mean_born_charges_e": {"Al": 2.68, "N": -2.18, "O": -1.86, "Si": 3.19}}, "run_times": ["r²SCAN+rVV10 relaxation, perturbation theory with a field and Allen–Feldman sums in our DFT code (99 atoms): 355 s on 16 vCPUs (AMD EPYC)."]}